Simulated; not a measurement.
{"formula": "Mg2InN", "space_group": "P6_3/mmc", "property": "surface energy and work function", "of": {"face": "(1 0 -1 1)", "termination": "half a plane of N, with In at 0.23 Å beneath it as cut"}, "method": {"name": "r²SCAN on a slab", "program": "dft", "known_error": "In our r²SCAN tests, work functions were 0.2 eV too low on average and up to 0.7 (37 faces of 16 crystals), and five elements' mean surface energies within 21% of measurement; compounds' are untested."}, "notes": ["The surface stress is rough: in our test on one face of a metal, it went from 0.8 to 1.9 N/m with the mesh and the thickness.", "The cut leaves half of one plane on each side, and a face that ends in a whole plane can have very different values.", "The cut breaks 10.1 Mg–N (2.12 Å), 8.1 In–In (3.21 Å) and 8.1 Mg–In (3.34 Å) bonds per nm², for the two new faces together.", "The slab is bare and stoichiometric. A learned potential (PET-OMat) chose its cut and starting positions, from which r²SCAN relaxed it. A reconstruction may have been missed, and no other thickness was tried."], "caution": "Some of these results are doubtful; see the notes after them.", "structure": {"cell": {"a": 3.211, "c": 15.21}, "sites": [["Mg", "4f", "1/3", "2/3", 0.5674], ["In", "2c", "1/3", "2/3", 0.25], ["N", "2a", 0, 0, 0]], "relaxed_in": "r²SCAN", "starting_structure": "a calculated one, made by putting other elements into a structure from the Materials Project or the Crystallography Open Database and relaxing it with the learned potential PET-OMat", "slab": {"atoms": 64, "thickness_A": 10.9, "surface_cell": {"a": 6.42, "b": 15.55, "gamma": 84.1}}}, "values": {"surface_energy_J_per_m2": 0.94, "work_function_eV": 3.52, "tensile_surface_stress_averaged_over_directions_N_per_m": 0.2, "outer_atoms_move_out_from_slab_middle_A": {"N": -1.89}}, "ground_state": {"method": "r²SCAN", "program": "dft", "energy_above_hull_meV_per_atom": 52, "magnetic_order": "none"}, "notes_on_the_results": {"notes": ["Relaxing forms new In–N bonds of 2.06 Å.", "It moves N atoms by up to 2.6 Å, so the values are of a face that has rearranged, and may no longer end as it was cut.", "The final run, on a finer mesh than the relaxation's, leaves forces of up to 0.14 eV/Å, so the moves are rough.", "Another cut of this face gives 0.87 J/m², as the mean of its two sides."]}, "run_times": {"this_property": ["The learned potential PET-OMat, first guess at the structure, which DFT may not use (8 atoms): 11 s on 4 vCPUs (Intel Xeon).", "The learned potential PET-OMat, screening and relaxations of candidate slabs, 3 runs (at most 112 atoms): from 53 s (1 face) to 5.7 min (13 faces) on 16 vCPUs (AMD EPYC), summing to 8.7 min.", "r²SCAN relaxation in a fixed cell (8 atoms, 144 k-points, cell with vacuum, 4 steps): 11 s on 4 vCPUs (AMD EPYC 9R45).", "r²SCAN relaxation in a fixed cell, 3 runs (cell with vacuum): from 21 s (32 atoms, 36 k-points, 5 steps) to 71 s (64 atoms, 18 k-points, 6 steps) on 16 vCPUs (AMD EPYC), summing to 2.3 min.", "r²SCAN single point, 4 runs (8 atoms): from 8 s (289 k-points, cell with vacuum) to 82 s (1,632 k-points) on 4 vCPUs (Intel Xeon), summing to 2.9 min.", "r²SCAN single point, 4 runs: from 26 s (32 atoms, 68 k-points, cell with vacuum) to 2.6 min (64 atoms, 36 k-points, cell with vacuum) on 16 vCPUs, summing to 5.5 min.", "Together these used 4.6 vCPU-hours.", "These runs were for 4 cuts of its faces together."]}}